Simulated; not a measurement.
{"formula": "LaAu4Ga3", "space_group": "P4/mmm", "property": "relaxed structure and formation energy", "method": {"name": "r²SCAN", "program": "our DFT code", "known_error": "On alloys and other crystals with few anions or none in our tests, it missed measured formation enthalpies by 0.05 eV per atom and volumes by 1.5% on average. Its competing phases and elements may have used any of our builds. Put on one zero, their energies agreed within 0.13 meV per atom in nine of ten, but about one magnetic run in fifty ended in another state."}, "notes": ["A learned potential took the relaxation's first steps, and DFT finished it. No distortion of lower symmetry was looked for, except any that an order of spins or orbitals brings, so the crystal may be unstable against one.", "The values with spin–orbit coupling rest on a further run, with no atom moved. All the others leave it out. In our tests on six compounds, our DFT code and VASP differed by 0.01 eV per atom on average in the coupling's effect on the formation energy.", "The hull is built from a list of measured and predicted phases of these elements, in the same method. Most of those were relaxed by a learned potential and then loosely by DFT, which in a few left the potential's cell as it was.", "In our tests the cohesive energies of 22 transition metals missed by 0.4 eV per atom on average, and a compound carries its elements' errors in proportion.", "The states at the Fermi level are averaged over about 0.1 eV.", "A label such as Ga1 counts that element's sites, in the structure's order.", "The formation energy is relative to double hcp La, fcc Au and α-Ga.", "Our list of phases has no other structure of this formula, so none was compared."], "structure": {"cell": {"a": 4.496, "c": 7.964}, "sites": [["La", "1a", 0, 0, 0], ["Au", "4i", 0, 0.5, 0.3169], ["Ga", "1b", 0, 0, 0.5], ["Ga", "2h", 0.5, 0.5, 0.1568]], "relaxed_in": "r²SCAN", "before_relaxation": {"source": "a calculated one from the Alexandria database", "space_group": "P4/mmm", "cell": {"a": 4.493, "c": 8.166}, "sites": [["La", "1a", 0, 0, 0], ["Au", "4i", 0, 0.5, 0.3165], ["Ga", "1b", 0, 0, 0.5], ["Ga", "2h", 0.5, 0.5, 0.1534]]}}, "values": {"formation_energy_eV_per_atom": -0.51, "energy_above_hull_meV_per_atom": 37, "cohesive_energy_eV_per_atom": 3.78, "band_gap_eV": 0.0, "states_at_fermi_level_per_eV_per_atom": 0.44, "unenhanced_sommerfeld_coefficient_mJ_per_K2_per_mol_of_atoms": 1.05, "density_g_per_cm3": 11.72, "volume_Å3_per_atom": 20.12, "magnetic_order": "none", "formation_energy_with_spin_orbit_eV_per_atom": -0.521, "band_gap_with_spin_orbit_eV": 0.0, "states_at_fermi_level_with_spin_orbit_per_eV_per_atom": 0.44, "dimensions_of_bonding": 3, "is_polar": false, "nearest_neighbours_Å": {"Ga–Ga": 2.5, "Au–Ga": 2.58, "La–Au": 3.38}, "neighbours": {"La": "8 Au at 3.38 Å and 8 Ga at 3.42 Å", "Au": "4 Ga (2 at 2.58 and 2 at 2.68 Å), 5 Au (1 at 2.92 and 4 at 3.18 Å) and 2 La at 3.38 Å", "Ga1": "8 Au at 2.68 Å [cube]", "Ga2": "1 Ga at 2.50 Å, 4 Au at 2.58 Å and 4 La at 3.42 Å"}, "lowest_mixture_of_other_formulas": [{"formula": "LaAu3Ga3", "space_group": "Pmmn", "share_of_atoms": 0.635, "formation_energy_eV_per_atom": -0.613, "structure_is_by_analogy": true}, {"formula": "AuGa", "space_group": "Pnma", "share_of_atoms": 0.206, "formation_energy_eV_per_atom": -0.219, "structure_is_from": "the Materials Project"}, {"formula": "La14Au51", "space_group": "P-6", "share_of_atoms": 0.159, "formation_energy_eV_per_atom": -0.712, "structure_is_from": "the Materials Project"}], "energy_above_that_mixture_meV_per_atom": 37}, "notes_on_the_results": {"notes": ["No lower state came from starting with parallel or opposed spins."]}, "run_times": {"relaxation_and_ground_state": ["The learned potential PET-MAD, first guess at the structure, which DFT may not use (8 atoms): 14 s on 4 vCPUs (AMD EPYC).", "Our DFT code, r²SCAN single point, 10 runs: from 7 s (8 atoms, 256 k-points, light settings) to 49 s (16 atoms, 128 k-points, spin-polarised, light settings) on 4 vCPUs, summing to 3.1 min.", "Our DFT code, r²SCAN single point (16 atoms, 96 k-points, spin-polarised, light settings): 10 s on 16 vCPUs (AMD EPYC).", "Our DFT code, r²SCAN relaxation (8 atoms, 294 k-points, 6 steps): 24 s on 4 vCPUs (Intel Xeon).", "Our DFT code, r²SCAN relaxation (8 atoms, 512 k-points, 5 steps): 14 s on 16 vCPUs (AMD EPYC).", "Our DFT code, r²SCAN single point with band energies (8 atoms, 294 k-points, bands at 148 k-points): 18 s on 4 vCPUs (Intel Xeon).", "Our DFT code, r²SCAN single point with density of states (8 atoms, 128 k-points, 1,024-point k-mesh for the density of states): 19 s on 4 vCPUs (AMD EPYC).", "Our DFT code, r²SCAN+SOC single point with density of states (8 atoms, 128 k-points, 1,024-point k-mesh for the density of states): 17 s on 16 vCPUs (AMD EPYC).", "Together these used 28 vCPU-minutes."]}}